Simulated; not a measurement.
{"material": "amorphous SiO₂/largely crystalline HfO₂ with an oxide layer of 75% Sn and 25% Al", "family": "dipole layers between amorphous silica and largely crystalline hafnia", "design": {"dopant": "Sn", "codopant": "Al", "share": 25}, "added_cations_1e14_per_cm2": {"Al": 1.81, "Sn": 5.44}, "method": "Learned potentials made this structure. NEP89 quenched the two films, and PET-MAD relaxed them, and then, with every mass set to 25 u, melted the middle of the stack at 5000 K, held it at 3200 K for 4.5 ps, cooled it to 1400 K in 9 ps and then to 100 K, and relaxed it. r²SCAN at 500 eV (PAW, Γ point, dipole correction) then relaxed it for up to 12 steps, towards 0.12 eV/Å. Atoms tagged 0 stayed where the potentials put them, and those tagged 2 moved as one body. The undoped stacks' and crystalline oxides' values were calculated beforehand in the DFT code, with the same PAW files. A threshold shift is the vacuum step of a blank, which is the same stack with a layer of HfO₂, less this stack's.", "check_against_measurements": "This method missed its check: for six elements, differences between mean shifts were 0.32 V off, where 0.25 was allowed and predicting no change gives 0.44. That supports a large change's direction, and not its size. The other quantities are unchecked. Measured with Al alone, in other stacks: +40 mV for each 10¹⁴/cm² (Suarez-Segovia et al., IEEE Electron Device Letters), and +0.12 V for 0.56 nm of its oxide (Zheng et al., IEEE Transactions on Electron Devices, 2022). No measured shift was compared for Sn.", "limits": "There is no silicon channel, gate metal or fixed charge, and the layer was put at the interface by hand. The potentials have no explicit long-range electrostatics. PET-MAD's energies favour large dipoles more than r²SCAN's do, so it probably exaggerates differences between layers. The slab's free faces can set its gap. The melt's height is fixed by an assumed volume for each oxide, which the added thickness mostly repeats.", "note": "This is one small glass. Its step scatters from glass to glass by 0.6 to 1.2 V, depending on the layer, so only the mean of many is a prediction. A state's shares are as the DFT code divides it among the atoms, and another division would give other shares.", "zero_of_the_shifts": "The blank only adds HfO₂ to HfO₂, which should shift nothing, yet its vacuum step lies 0.26 ± 0.05 V from that of the stack with no layer, for an unknown cause. So the zero of these shifts is unsure by about that much, and those from the blank were mostly more negative than the measured ones.", "threshold_shift_of_all_cells_V": {"mean": 0.015, "standard_error": 0.067, "cells": 117, "mean_from_the_stack_with_no_layer": 0.282}, "r2SCAN": {"vacuum_step_hafnia_less_silica_eV": -2.355, "slab_gap_eV": 2.792, "highest_filled_state_shares": {"O": 0.96, "Si": 0.02, "Hf": 0.01, "Sn": 0.0, "Al": 0.0}, "lowest_empty_state_shares": {"O": 0.59, "Si": 0.03, "Hf": 0.02, "Sn": 0.34, "Al": 0.01}, "threshold_shift_V": 0.46, "largest_force_left_eV_per_angstrom": 0.115, "dopants": {"Al": {"effective_coordination_number": 3.88, "oxygen_bond_angstrom": 1.774, "share_of_its_oxygens_on_Si": 0.5, "share_of_its_oxygens_on_Hf": 0.38}, "Sn": {"effective_coordination_number": 5.17, "oxygen_bond_angstrom": 2.041, "share_of_its_oxygens_on_Si": 0.4, "share_of_its_oxygens_on_Hf": 0.56}}, "Si_O_Si_bridges": 39, "oxygens_on_one_Si": 18, "O_O_bonds": 0}, "structure_from_the_learned_potentials": {"cell_angstrom": [10.5, 10.5, 29.0], "elements": "O O O O Si Si O Si Si Si Si O O Si O O O O Si O O O Si O O O Si Si O Si Si Si Si O O O O Si O O O Si O Si O O O O Si O O O O O O Si Si O Si O O O O O Si O O O O Si O O Hf O O O O O O O O O O O O O O Hf O Hf O Hf O O Hf O O O O O Hf Hf O Hf O O O O O Hf O Hf Hf Hf O Hf O Hf O Hf O O O O O O Hf Hf Hf O Hf O O O Hf Hf Hf O O O O Hf Hf O Sn O O O Sn O O Sn Sn O O Al O O O O O O Al Sn O Sn O", "tags": "11100110101111110100100100100100010101110111101110000011010011101010010111211112112221122211221212112121222222211222121212121112221211212112111211111111111111111111111", "positions_angstrom": [[1.016, 2.386, 11.942], [10.114, 6.452, 15.008], [3.468, 4.388, 18.174], [1.158, 9.436, 7.239], [10.282, 9.322, 8.046], [7.522, 7.324, 11.582], [3.608, 2.145, 12.311], [3.871, 9.848, 6.554], [0.711, 3.953, 12.252], [7.702, 5.45, 6.505], [3.77, 0.252, 9.446], [6.834, 8.904, 14.537], [0.789, 6.914, 9.716], [6.368, 10.312, 15.241], [6.95, 8.829, 11.414], [9.627, 4.37, 12.168], [6.388, 6.367, 6.306], [0.21, 8.256, 11.958], [8.786, 3.986, 8.898], [4.925, 8.612, 6.384], [10.265, 4.55, 9.134], [4.45, 1.598, 8.875], [5.206, 7.167, 7.066], [10.447, 9.152, 14.363], [5.641, 7.363, 8.632], [8.546, 9.056, 5.466], [3.907, 7.4, 12.453], [4.771, 2.083, 7.362], [7.656, 3.997, 5.77], [1.06, 5.331, 9.659], [1.164, 9.407, 5.628], [3.706, 4.853, 7.962], [9.131, 0.048, 5.868], [4.772, 5.003, 9.207], [3.899, 6.18, 7.026], [8.244, 3.371, 10.319], [9.299, 10.493, 7.498], [8.239, 3.462, 11.999], [6.054, 0.597, 12.406], [3.955, 6.96, 10.875], [9.624, 7.906, 7.585], [10.277, 7.908, 10.491], [4.59, 8.854, 12.61], [8.602, 2.003, 14.866], [4.864, 9.964, 10.312], [0.422, 7.996, 5.219], [2.495, 0.707, 10.351], [6.458, 6.28, 10.927], [5.209, 6.41, 9.912], [3.931, 3.467, 7.13], [6.352, 2.299, 7.23], [4.395, 0.877, 6.318], [0.125, 0.099, 5.162], [2.744, 9.601, 5.369], [4.69, 6.308, 13.351], [2.276, 1.33, 11.871], [9.46, 7.758, 5.949], [8.83, 7.194, 10.643], [7.792, 2.586, 6.576], [8.871, 6.288, 5.729], [1.478, 4.848, 11.141], [10.132, 1.558, 15.221], [6.098, 4.414, 18.016], [8.246, 1.367, 5.586], [5.645, 9.737, 11.704], [8.867, 2.793, 7.787], [1.951, 0.079, 12.83], [2.251, 5.004, 8.66], [7.91, 5.144, 8.11], [3.783, 7.129, 16.452], [3.472, 9.816, 8.141], [10.317, 9.302, 9.642], [2.011, 2.51, 18.347], [8.622, 4.36, 18.227], [1.526, 9.491, 23.835], [8.724, 7.602, 18.267], [8.95, 9.337, 16.48], [6.206, 7.714, 18.229], [5.853, 5.997, 19.988], [6.769, 5.993, 23.838], [3.307, 9.384, 20.14], [5.554, 2.111, 17.249], [1.841, 7.74, 22.018], [9.584, 9.496, 23.786], [9.58, 6.0, 23.793], [8.52, 9.461, 20.119], [8.039, 2.882, 16.104], [5.621, 0.743, 23.407], [4.371, 4.25, 21.825], [8.213, 5.996, 22.316], [5.878, 9.701, 19.653], [4.812, 7.824, 19.712], [4.371, 0.743, 21.82], [7.096, 4.245, 22.022], [7.371, 6.046, 18.476], [7.096, 0.744, 22.022], [3.312, 6.044, 20.148], [4.327, 6.003, 23.783], [8.488, 5.993, 20.217], [2.341, 6.373, 16.168], [5.625, 4.244, 23.41], [7.522, 9.329, 18.201], [7.095, 7.745, 22.025], [4.815, 4.271, 19.762], [1.844, 0.743, 22.018], [9.623, 0.744, 21.832], [9.583, 2.494, 23.787], [6.77, 9.495, 23.838], [1.841, 4.247, 22.013], [2.959, 9.492, 22.302], [4.328, 9.496, 23.775], [9.786, 0.794, 19.696], [4.735, 0.816, 19.779], [0.378, 0.742, 23.413], [9.622, 4.247, 21.833], [5.62, 7.744, 23.411], [4.843, 5.884, 16.231], [0.379, 4.243, 23.414], [3.103, 2.375, 16.537], [0.376, 7.742, 23.416], [3.579, 0.433, 18.113], [1.525, 5.989, 23.836], [1.038, 7.646, 18.371], [1.526, 2.496, 23.829], [3.24, 2.473, 20.027], [0.536, 2.425, 19.871], [7.428, 2.678, 18.019], [2.961, 5.994, 22.305], [8.211, 9.495, 22.314], [4.328, 2.495, 23.774], [9.908, 4.177, 19.749], [6.77, 2.494, 23.834], [0.762, 0.8, 17.956], [1.847, 9.508, 16.418], [8.213, 2.494, 22.313], [9.99, 7.725, 19.787], [2.96, 2.496, 22.3], [8.519, 2.538, 20.139], [0.509, 5.899, 20.069], [9.623, 7.741, 21.832], [0.514, 9.59, 19.825], [2.015, 9.467, 18.435], [5.361, 2.32, 13.153], [4.37, 7.743, 21.822], [8.805, 7.922, 14.926], [7.599, 0.735, 14.808], [6.162, 10.108, 16.844], [8.337, 0.812, 18.24], [0.132, 10.371, 16.022], [4.966, 0.633, 14.908], [6.648, 3.594, 12.277], [5.966, 7.012, 14.691], [4.649, 3.852, 16.514], [5.857, 2.482, 19.804], [4.407, 8.188, 15.458], [4.345, 0.998, 16.561], [0.931, 4.217, 18.144], [3.555, 7.646, 18.008], [7.486, 6.7, 15.93], [7.725, 6.991, 13.19], [5.141, 3.512, 14.694], [1.4, 4.413, 13.671], [1.159, 9.1, 13.068], [1.968, 5.898, 18.613], [8.598, 2.483, 13.306], [1.4, 6.197, 14.415], [2.374, 7.59, 13.213]]}, "structure_after_r2SCAN": {"cell_angstrom": [10.5, 10.5, 29.0], "elements": "O O O O Si Si O Si Si Si Si O O Si O O O O Si O O O Si O O O Si Si O Si Si Si Si O O O O Si O O O Si O Si O O O O Si O O O O O O Si Si O Si O O O O O Si O O O O Si O O Hf O O O O O O O O O O O O O O Hf O Hf O Hf O O Hf O O O O O Hf Hf O Hf O O O O O Hf O Hf Hf Hf O Hf O Hf O Hf O O O O O O Hf Hf Hf O Hf O O O Hf Hf Hf O O O O Hf Hf O Sn O O O Sn O O Sn Sn O O Al O O O O O O Al Sn O Sn O", "tags": "11100110101111110100100100100100010101110111101110000011010011101010010111211112112221122211221212112121222222211222121212121112221211212112111211111111111111111111111", "positions_angstrom": [[1.153, 2.399, 11.855], [10.335, 6.401, 14.916], [3.79, 4.302, 18.039], [1.158, 9.436, 7.239], [10.282, 9.322, 8.046], [7.629, 7.237, 11.487], [3.743, 2.094, 12.245], [3.871, 9.848, 6.554], [0.824, 3.946, 12.211], [7.702, 5.45, 6.505], [3.833, 0.221, 9.433], [7.104, 8.814, 14.424], [0.869, 6.958, 9.607], [6.648, 10.229, 15.114], [7.072, 8.745, 11.329], [9.73, 4.33, 12.194], [6.388, 6.367, 6.306], [0.372, 8.179, 11.905], [8.786, 3.986, 8.898], [4.925, 8.612, 6.384], [10.255, 4.585, 9.142], [4.45, 1.598, 8.875], [5.206, 7.167, 7.066], [10.647, 9.087, 14.266], [5.641, 7.363, 8.632], [8.546, 9.056, 5.466], [4.078, 7.397, 12.412], [4.771, 2.083, 7.362], [7.656, 3.997, 5.77], [1.061, 5.365, 9.627], [1.164, 9.407, 5.628], [3.706, 4.853, 7.962], [9.131, 0.048, 5.868], [4.792, 4.975, 9.192], [3.899, 6.18, 7.026], [8.324, 3.324, 10.309], [9.299, 10.493, 7.498], [8.38, 3.398, 11.959], [6.277, 0.555, 12.293], [4.051, 6.958, 10.846], [9.624, 7.906, 7.585], [10.368, 7.904, 10.44], [4.759, 8.85, 12.558], [8.867, 1.896, 14.692], [4.984, 9.95, 10.246], [0.422, 7.996, 5.219], [2.566, 0.61, 10.368], [6.555, 6.205, 10.842], [5.267, 6.373, 9.878], [3.931, 3.467, 7.13], [6.352, 2.299, 7.23], [4.395, 0.877, 6.318], [0.125, 0.099, 5.162], [2.744, 9.601, 5.369], [4.868, 6.278, 13.262], [2.382, 1.309, 11.845], [9.46, 7.758, 5.949], [8.956, 7.128, 10.591], [7.792, 2.586, 6.576], [8.871, 6.288, 5.729], [1.495, 4.941, 11.129], [10.409, 1.506, 15.065], [6.423, 4.338, 17.822], [8.246, 1.367, 5.586], [5.801, 9.704, 11.608], [8.867, 2.793, 7.787], [2.048, 0.092, 12.85], [2.251, 5.004, 8.66], [7.91, 5.144, 8.11], [4.064, 7.046, 16.29], [3.472, 9.816, 8.141], [10.33, 9.32, 9.645], [2.334, 2.438, 18.194], [8.95, 4.271, 18.041], [1.912, 9.406, 23.654], [9.056, 7.522, 18.099], [9.236, 9.275, 16.378], [6.531, 7.647, 18.067], [6.211, 5.911, 19.799], [7.154, 5.908, 23.657], [3.653, 9.294, 19.961], [5.851, 2.035, 17.111], [2.226, 7.656, 21.837], [9.969, 9.411, 23.604], [9.966, 5.915, 23.612], [8.879, 9.384, 19.94], [8.288, 2.816, 15.892], [6.006, 0.658, 23.226], [4.756, 4.166, 21.644], [8.598, 5.912, 22.135], [6.221, 9.626, 19.512], [5.156, 7.742, 19.541], [4.756, 0.658, 21.639], [7.482, 4.16, 21.841], [7.712, 5.973, 18.262], [7.481, 0.66, 21.841], [3.67, 5.963, 19.978], [4.712, 5.918, 23.602], [8.857, 5.905, 20.023], [2.614, 6.287, 16.039], [6.01, 4.16, 23.229], [7.84, 9.258, 18.045], [7.48, 7.66, 21.844], [5.181, 4.189, 19.598], [2.229, 0.658, 21.837], [10.008, 0.66, 21.651], [9.968, 2.41, 23.606], [7.155, 9.41, 23.657], [2.227, 4.162, 21.831], [3.344, 9.408, 22.121], [4.713, 9.411, 23.594], [10.125, 0.728, 19.514], [5.089, 0.743, 19.594], [0.764, 0.658, 23.232], [10.008, 4.162, 21.652], [6.006, 7.659, 23.23], [5.115, 5.8, 16.083], [0.764, 4.159, 23.233], [3.397, 2.294, 16.39], [0.762, 7.657, 23.235], [3.888, 0.348, 17.954], [1.91, 5.905, 23.655], [1.369, 7.559, 18.204], [1.911, 2.412, 23.648], [3.602, 2.389, 19.856], [0.888, 2.356, 19.711], [7.755, 2.602, 17.824], [3.347, 5.91, 22.124], [8.596, 9.41, 22.133], [4.714, 2.411, 23.593], [10.249, 4.115, 19.565], [7.155, 2.41, 23.653], [1.051, 0.744, 17.785], [2.129, 9.456, 16.255], [8.598, 2.41, 22.132], [10.33, 7.644, 19.605], [3.345, 2.411, 22.119], [8.886, 2.469, 19.968], [0.878, 5.824, 19.909], [10.009, 7.657, 21.651], [0.86, 9.521, 19.644], [2.341, 9.38, 18.26], [5.512, 2.242, 13.048], [4.756, 7.658, 21.641], [9.034, 7.867, 14.824], [7.928, 0.587, 14.719], [6.428, 10.037, 16.715], [8.64, 0.752, 18.082], [0.407, 10.324, 15.881], [5.268, 0.58, 14.767], [6.812, 3.576, 12.293], [6.229, 6.918, 14.548], [4.945, 3.775, 16.386], [6.222, 2.405, 19.642], [4.694, 8.122, 15.327], [4.638, 0.929, 16.416], [1.268, 4.154, 17.981], [3.864, 7.544, 17.854], [7.736, 6.619, 15.83], [7.87, 6.874, 13.087], [5.346, 3.465, 14.56], [1.569, 4.347, 13.622], [1.342, 9.054, 12.966], [2.322, 5.827, 18.454], [8.793, 2.284, 13.115], [1.614, 6.143, 14.32], [2.555, 7.581, 13.164]]}, "run_times": ["melt and quench of 2 cells with the learned potential PET-MAD, 64 runs (167 atoms): 3,048 to 6,376 s each on 4 vCPUs (AMD EPYC, Intel Xeon).", "r²SCAN relaxation, 128 runs (167 atoms): 121 to 1,069 s each on 16 vCPUs (AMD EPYC, Intel Xeon).", "HSE06 single point, 2 runs (167 atoms): 649 to 962 s each on 16 vCPUs (Intel Xeon)."]}